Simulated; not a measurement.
{"formula": "SrCaCrNbO6", "space_group": "Pc", "property": "electronic permittivity and Born charges", "method": {"name": "HSE06 perturbation theory, with the ions held, on the structure from r²SCAN+U (U = 1 eV on Cr), in its magnetic order", "program": "dft", "known_error": "In our tests of HSE06 on 15 magnetic insulators, beside four in which it gave no value or didn't finish, the electronic permittivity was typically 6% from the measured one, and no crystal's mean error was much over 10%, except in two compounds of Eu, whose values were 20 and 51% too high."}, "notes": ["The indices and the reflectance, at normal incidence, hold well below the gap and above the vibrations, and the polarisability is by Clausius and Mossotti's relation. A single permittivity is a mean over directions, and the single index and the reflectance follow from the mean electronic permittivity. The principal indices are listed lowest first, and the birefringence is their spread.", "Tensors have x along a and y in the plane of a and b, and a Born tensor is that of the atom at its site's listed position, with a row for each direction of the field. An element's sites are numbered in the structure's order.", "The structure's stability wasn't tested in HSE06.", "The remaining notes are on the crystal's structure and ground state.", "In our tests on oxides, the gap in r²SCAN with a U missed measured ones by 0.5 eV on average, and was about as often too wide as too narrow.", "r²SCAN+U can choose the wrong magnetic order, or give one to a crystal that really has none."], "structure": {"cell": {"a": 5.507, "b": 5.541, "c": 9.541, "beta": 125.2}, "sites": [["Sr", "2a", 0, 0.2304, 0], ["Ca", "2a", 0.4867, 0.2882, 0.4982], ["Cr", "2a", 0.2462, 0.2488, 0.7494], ["Nb", "2a", 0.7468, 0.2478, 0.2501], ["O", "2a", 0.0707, 0.0372, 0.2872], ["O", "2a", 0.4427, 0.4747, 0.2212], ["O", "2a", 0.4969, 0.0365, 0.7115], ["O", "2a", 0.55, 0.2669, -0.0001], ["O", "2a", 0.9211, 0.2405, 0.4994], ["O", "2a", 1.0024, 0.4755, 0.7801]], "relaxed_in": "r²SCAN+U (U = 1 eV on Cr)", "starting_structure": "a calculated one from the Materials Project"}, "values": {"electronic_permittivity": 4.67, "refractive_index": 2.16, "principal_refractive_indices": [2.158, 2.163, 2.165], "birefringence": 0.008, "reflectance_below_the_gap": 0.135, "electronic_polarisability_Å3_per_formula_unit": 15.6, "electronic_permittivity_tensor": [[4.68, 0, 0.01], [0, 4.68, 0], [0.01, 0, 4.66]], "born_charges_e": [{"site": "Sr", "mean": 2.51, "tensor": [[2.56, 0.1, 0.04], [0.11, 2.49, 0.01], [-0.04, 0.04, 2.49]]}, {"site": "Ca", "mean": 2.48, "tensor": [[2.51, 0.12, 0.08], [0.14, 2.47, 0.01], [-0.05, 0.08, 2.47]]}, {"site": "Cr", "mean": 3.96, "tensor": [[3.95, 0.19, -0.27], [-0.14, 3.96, 0.03], [0.23, 0.06, 3.97]]}, {"site": "Nb", "mean": 7.2, "tensor": [[7.22, 0.34, 0.51], [-0.23, 7.17, -0.06], [-0.36, -0.12, 7.21]]}, {"site": "O1", "mean": -2.67, "tensor": [[-3.32, 1.31, -0.16], [1.51, -3.0, 0.16], [-0.11, 0.07, -1.7]]}, {"site": "O2", "mean": -2.7, "tensor": [[-3.31, 1.42, -0.16], [1.47, -3.04, 0.1], [-0.08, 0, -1.74]]}, {"site": "O3", "mean": -2.69, "tensor": [[-2.93, 1.47, -0.22], [1.41, -3.42, 0.25], [-0.1, 0.12, -1.71]]}, {"site": "O4", "mean": -2.7, "tensor": [[-1.81, -0.03, 0.15], [0.05, -1.63, 0.05], [0.26, 0.16, -4.66]]}, {"site": "O5", "mean": -2.68, "tensor": [[-1.8, 0.03, 0.18], [0.08, -1.68, 0.04], [0.36, 0.05, -4.57]]}, {"site": "O6", "mean": -2.71, "tensor": [[-3.06, 1.48, -0.14], [1.42, -3.32, 0.22], [-0.09, 0.17, -1.75]]}]}, "ground_state": {"method": "r²SCAN+U", "program": "dft", "energy_above_hull_meV_per_atom": 13, "magnetic_order": "antiferromagnetic"}, "run_times": {"this_property": ["HSE06 single point (40 atoms, 12 k-points, spin-polarised): 2.2 min on 16 vCPUs (Intel Xeon).", "HSE06 DFPT permittivity and Born charges with their ground state (40 atoms, 12 k-points, further k-points of its own for the field's response, spin-polarised): 11 min on 32 vCPUs (AMD EPYC).", "Together these used 6.2 vCPU-hours."]}}